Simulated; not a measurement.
{"formula": "CaMoSbO6", "space_group": "C2/c", "property": "altermagnetism and spin splitting", "method": {"name": "r²SCAN+U (U = 2.7 eV on Mo)", "program": "dft", "known_error": "Its classing of a given order agreed with a second analysis for all 137 antiferromagnets in our tests, so it is as sure as the calculated order and structure."}, "notes": ["These values belong to the calculated collinear order, which may well not be the real one, and another order would have others.", "The values leave out spin–orbit coupling.", "The remaining notes are on the crystal's structure and ground state.", "The gap in r²SCAN+U may be too narrow, but a U on Mo or W can also open a gap in a crystal that is really a metal.", "r²SCAN+U can choose the wrong magnetic order, or give one to a crystal that really has none.", "A U can give moments to a compound with one d electron that really has none, as it does the metal SrVO₃, and VO₂, whose ions really pair.", "With a U, an order of the d orbitals can distort a crystal far more than it really does."], "structure": {"cell": {"a": 5.164, "b": 9.353, "c": 9.93, "beta": 91.25}, "sites": [["Ca", "4a", 0, 0, 0], ["Mo", "4e", 0, 0.3372, 0.25], ["Sb", "4e", 0, 0.6599, 0.25], ["O", "8f", 0.1274, 0.4955, 0.1408], ["O", "8f", 0.1843, 0.1799, 0.141], ["O", "8f", 0.1903, 0.1902, 0.6434]], "relaxed_in": "r²SCAN+U (U = 2.7 eV on Mo)", "starting_structure": "a calculated one from the Alexandria database"}, "values": {"is_altermagnet": false, "largest_spin_moment_within_a_sphere_μB": 0.53}, "ground_state": {"method": "r²SCAN+U", "program": "dft", "energy_above_hull_meV_per_atom": 101, "magnetic_order": "antiferromagnetic"}, "notes_on_the_results": {"notes": ["In the calculated order, spins are parallel out to 5.16 Å, and opposed in all of the Mo–Mo pairs at 5.34 Å and in none at 5.78 Å. The real crystal's pattern can be another.", "It isn't an altermagnet, since a translation takes one spin's atoms to the other's, which makes the two spins' bands the same at every k-point. None of the orders that were searched is one.", "The remaining notes are on the crystal's structure and ground state.", "The crystal's relaxation began in space group P-31c with 18 atoms in the primitive cell, and didn't keep that symmetry."]}}